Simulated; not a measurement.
{"formula": "Mg2TiAl5", "space_group": "I4/mmm", "property": "electric field gradients and quadrupole couplings", "method": {"name": "r²SCAN", "program": "dft", "known_error": "In our tests on 74 crystals, 83 quadrupole couplings of various elements lay typically 10% from the measured ones, and within 25% four times in five, though small ones can be far off."}, "notes": ["The gradients are for atoms at rest. Vzz is the tensor's principal value of largest size. A coupling is the size of eQVzz/h, for the isotope's tabulated quadrupole moment Q (Stone, IAEA, INDC(NDS)-0833, 2021). A site's number counts its element's sites in the structure's order."], "caution": "Some of these results are doubtful; see the notes after them.", "values": {"sites": {"Mg": {"Vzz_1e21_V_per_m2": -0.15, "asymmetry": 0.0, "isotope": "25Mg", "quadrupole_coupling_size_MHz": 0.719, "highest_NQR_line_MHz": 0.216}, "Ti": {"Vzz_1e21_V_per_m2": -2.5, "asymmetry": 0.0, "isotope": "49Ti", "quadrupole_coupling_size_MHz": 15.0, "highest_NQR_line_MHz": 3.21}, "Al1": {"Vzz_1e21_V_per_m2": 2.34, "asymmetry": 0.0, "Vzz_axis": "along c", "isotope": "27Al", "quadrupole_coupling_size_MHz": 8.3, "highest_NQR_line_MHz": 2.49}, "Al2": {"Vzz_1e21_V_per_m2": 1.13, "asymmetry": 0.57, "Vzz_axis": "at right angles to c", "isotope": "27Al", "quadrupole_coupling_size_MHz": 4.0, "highest_NQR_line_MHz": 1.14}}}, "structure": {"cell": {"a": 3.966, "c": 17.279}, "sites": [["Mg", "4e", 0, 0, 0.2504], ["Ti", "2a", 0, 0, 0], ["Al", "2b", 0, 0, 0.5], ["Al", "8g", 0, 0.5, 0.1177]], "relaxed_in": "r²SCAN", "starting_structure": "a calculated one from the Alexandria database"}, "ground_state": {"method": "r²SCAN", "program": "dft", "energy_above_hull_meV_per_atom": 58, "magnetic_order": "none"}, "notes_on_the_results": {"notes": ["By Löwdin's projections, Al1's p orbital along the axis of Vzz holds 0.61 electrons, and the two across it 0.79 each on average; Al2's p orbital along the axis of Vzz holds 0.75 electrons, and the two across it 0.92 each on average. These counts move charge from anions to cations, so they compare only between sites with like neighbours, and to about 0.03 electron. In our tests an imbalance of under 0.2 electron followed the gradient poorly.", "At Mg and Ti, a coarser mesh of k-points may change the gradient by up to a quarter, or by 0.04 × 10²¹ V/m² where it is small."]}, "run_times": {"this_property": ["r²SCAN single point with electric field gradients (8 atoms, 3,087 k-points): 6 s on 16 vCPUs (AMD EPYC).", "r²SCAN single point with electric field gradients (8 atoms, 1,600 k-points): 18 s on 4 vCPUs (Intel Xeon).", "r²SCAN single point (8 atoms, 675 k-points): 13 s on 4 vCPUs (Intel Xeon).", "Together these used 3.7 vCPU-minutes."]}}